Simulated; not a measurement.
{"formula": "Y3Ru2Ge3", "space_group": "Cmcm", "property": "optical response and colour of a metal", "method": {"name": "r²SCAN", "program": "dft", "known_error": "In our tests on 21 metals, its reflectance near 633 nm missed the measured one by 4 percentage points in the median, but by 19 to 28 in copper, TiN and AuAl₂, and in an earlier test by 38 in VN."}, "notes": ["The spectrum is that of independent particles, without local fields or spin–orbit coupling. The free electrons' damping isn't calculated, but taken as 0.1 eV. The transitions between bands are smeared by 0.1 eV, and their lifetimes, which would smooth peaks and dips, are left out.", "A reflectance is a flat surface's at normal incidence, and the colour is that of its mirror reflection in daylight. They and ε are means over polarisations. The film is free-standing and has that mean ε, and the sunlight is AM1.5G. The sphere is far smaller than the wavelength, and a value for a range is a mean over photon energy.", "The lowest plasmon is taken as the first energy at which ε₁ rises through zero with an ε₂ under 2, or under 5 if that zero is sharp. The strongest peak of energy loss can lie far higher. Over 8 eV ε₁ often grazes zero, so the plasmon can be many eV wide, and another zero could have counted. Its energy hasn't been tested against measurement."], "structure": {"cell": {"a": 4.248, "b": 10.845, "c": 13.95}, "sites": [["Y", "4c", 0, 0.1457, 0.25], ["Y", "8f", 0, 0.4208, 0.1125], ["Ru", "8f", 0, 0.2863, 0.5819], ["Ge", "4c", 0, 0.8345, 0.25], ["Ge", "8f", 0, 0.1181, 0.0406]], "relaxed_in": "r²SCAN", "starting_structure": "a calculated one from the Open Quantum Materials Database"}, "values": {"unscreened_plasma_energy_of_free_electrons_eV": 2.2, "least_unscreened_plasma_energy_over_polarisations_eV": 1.8, "polarisation_of_plasmon_and_onset": "along a", "lowest_plasmon_eV": 16.55, "interband_onset_eV": null, "reflectance_percent": {"450 nm": 43, "550 nm": 43, "633 nm": 44, "650 nm": 44}, "permittivity_at_633_nm": {"ε1": 4.3, "ε2": 14}, "interband_ε2": {"0.5 eV": 15, "0.75 eV": 25, "1 eV": 32, "1.25 eV": 26, "1.5 eV": 22, "2 eV": 14, "3 eV": 13, "5 eV": 8.7}, "colour_CIELAB": {"L*": 72, "a*": 1, "b*": 0, "C*": 1}, "sunlight_absorbed_by_an_opaque_piece_percent": 51, "daylight_through_a_10_nm_film_percent": 32, "width_of_hyperbolic_range_eV": 0.0, "absorption_of_a_small_sphere_in_water_um2_per_um3": {"400 to 700 nm": 14, "700 to 1350 nm": 5.5}, "mean_interband_ε2_from_800_to_2500_nm": 26}, "ground_state": {"method": "r²SCAN", "program": "dft", "energy_above_hull_meV_per_atom": 5, "magnetic_order": "none"}, "notes_on_the_results": {"notes": ["The free electrons' plasma energy is 2.20 eV (2.8 along a, 1.8 along b and 1.8 along c). The plasmon is given for light polarised along a, where the crystal conducts best. That polarisation's ε₁ first rises through zero at 0.43 eV, but with an ε₂ of 26 that is too damped to count as a plasmon. The lowest zero that is sharp, or has little loss, is the plasmon at 16.55 eV.", "Up to 8 eV, the mean ε₂ of the transitions between bands has a local peak of 32 at 1.0 eV. For light polarised along a, the ε₂ of the transitions between bands is already over 1 at 0.3 eV, the lowest energy that is looked at, so no onset is given. A clear window, in which it stays under 1 just above the plasmon, is looked for only where the plasmon lies under 5 eV.", "At 633 nm, by axis, ε is 3.0 + 17i along a, 7.2 + 11i along b and 2.8 + 14i along c. Depending on the polarisation, it reflects 49% along a, 38% along b and 45% along c, a contrast of 11 points.", "The absorption of a small sphere of it in water has no strong, clear peak between 0.5 and 5 eV, but rises to 47 μm² per μm³ by 5 eV. The sphere's plasmon needs ε₁ near −3.5 and a small ε₂.", "From 6.11 eV to 7.09 eV, ε₁ is negative for one polarisation and positive for another, and that is the widest of several such stretches. But to count as hyperbolic it has to be larger in size than ε₂ in both, and no such range is 0.05 eV wide. Within that stretch it comes nearest at 6.92 eV, where ε is −1.5 + 8.0i along a, −0.37 + 7.6i along b and 0.64 + 6.2i along c."]}, "run_times": {"this_property": ["r²SCAN single point with independent-particle optics (16 atoms, 192 k-points, 142 empty bands): 56 min on 4 vCPUs (AMD EPYC)."]}}